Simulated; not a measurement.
{"series": "Ru(dmbd)* + O* → Ru(CH3C(CH)C(CH2)CH3)* + OH* (dmbd is 2,3-dimethylbutadiene, C6H10), on the clean faces of conductors", "what_changes": "the face", "about": "These values are gathered from the members' own records, and the series may have further members that aren't given here. A pair of members is compared in the methods that have both. The methods disagree on it if two put it in opposite orders, each by more than any stated margin, and it's otherwise too close to tell if one is within that margin. Signs are counted likewise. A percentage is null where the mean size is within the margin. Agreement between methods doesn't show that they're right.", "quantities": [{"quantity": "the reaction's energy, in eV", "methods_and_checks": ["Plane-wave PAW DFT. rev-vdW-DF2 made the structures and vibrations, from starts that learned potentials proposed, and r²SCAN+rVV10, optB88-vdW and RPBE are single points on those structures. optB88-vdW is close kin to rev-vdW-DF2, so their agreement shows little, and RPBE has no dispersion, so it binds large fragments too weakly. A star marks what is adsorbed. Each fragment is alone in its cell on a clean face, where a film that grows is crowded and rough. Energies are electronic, with no zero-point energy unless they say so. Against 9 binding energies of H, O and small molecules on Ru, Rh and Ir, derived from measurements, the mean absolute error was 0.33 eV (29% of the mean size) in rev-vdW-DF2, 0.49 (43%) in r²SCAN+rVV10, 0.33 (29%) in optB88-vdW and 0.29 (25%) in RPBE. In rev-vdW-DF2, all of them were too strong. RPBE's error is mostly that of NH₃ and two alkanes, which it binds too weakly or not at all. In rev-vdW-DF2, 7 differences between them of over 0.2 eV (0.61 on average) were 25% off, and 100% had the right sign. So rev-vdW-DF2 missed our pass mark (0.2 eV and 25%, with differences under 50% off and 85% right in sign). Trends between faces are barely tested. No measured case had a halogen, a precursor or a large ligand, or was on Mo or a compound. In all 26 whole reactions that were checked against tabulated enthalpies (of metal halides, carbonyls and RuO₄), all four methods put the way from the gaseous precursor to the film too far uphill, by a mean 1.6 to 1.9 eV a molecule (47% to 57% of the mean size). Their spread doesn't show this error, and how it's shared among the steps is unknown."], "members": [{"member": "Ru(0001)", "rev-vdW-DF2": 0.51, "r²SCAN+rVV10": 0.49, "optB88-vdW": 0.66, "RPBE": 1.05}, {"member": "Ru(10-11)", "rev-vdW-DF2": 0.22, "r²SCAN+rVV10": 0.16, "optB88-vdW": 0.34, "RPBE": 0.32}, {"member": "Ru(10-15)", "rev-vdW-DF2": 0.27, "r²SCAN+rVV10": 0.31, "optB88-vdW": 0.27, "RPBE": 0.21}], "agreement": {"margin": 0.05, "all methods but RPBE": {"on_each_member's_sign": {"agree": 3, "disagree": 0}, "on_each_pair's_order": {"agree": 2, "disagree": 1}}, "all methods": {"on_each_member's_sign": {"agree": 3, "disagree": 0}, "on_each_pair's_order": {"agree": 2, "disagree": 1}}, "r²SCAN+rVV10 against rev-vdW-DF2": {"on_each_member's_sign": {"agree": 3, "disagree": 0}, "on_each_pair's_order": {"agree": 2, "disagree": 0, "too_close_to_tell": 1}, "mean_difference": -0.0133, "mean_absolute_difference_as_percent_of_the_mean_size": 12.0, "mean_absolute_difference_in_changes_between_members_as_percent_of_their_mean_size": 34.5}, "optB88-vdW against rev-vdW-DF2": {"on_each_member's_sign": {"agree": 3, "disagree": 0}, "on_each_pair's_order": {"agree": 2, "disagree": 0, "too_close_to_tell": 1}, "mean_difference": 0.09, "mean_absolute_difference_as_percent_of_the_mean_size": 27.0, "mean_absolute_difference_in_changes_between_members_as_percent_of_their_mean_size": 51.7}, "RPBE against rev-vdW-DF2": {"on_each_member's_sign": {"agree": 3, "disagree": 0}, "on_each_pair's_order": {"agree": 2, "disagree": 0, "too_close_to_tell": 1}, "mean_difference": 0.193, "mean_absolute_difference_as_percent_of_the_mean_size": 70.0, "mean_absolute_difference_in_changes_between_members_as_percent_of_their_mean_size": 206.9}}}, {"quantity": "the barrier, as the rise from the reactants to the highest of them, the top and the products, in eV", "methods_and_checks": ["Plane-wave PAW DFT. rev-vdW-DF2 made the structures and vibrations, from starts that learned potentials proposed, and r²SCAN+rVV10, optB88-vdW and RPBE are single points on those structures. optB88-vdW is close kin to rev-vdW-DF2, so their agreement shows little, and RPBE has no dispersion, so it binds large fragments too weakly. A star marks what is adsorbed. Each fragment is alone in its cell on a clean face, where a film that grows is crowded and rough. Energies are electronic, with no zero-point energy unless they say so. Against 15 barriers of small molecules on Ru, Rh, Ir and NiAl, derived from measurements (three are those of functionals that match molecular beams, one of them RPBE), the mean absolute error was 0.41 eV (46% of the mean size) in rev-vdW-DF2, 0.50 (55%) in r²SCAN+rVV10, 0.35 (39%) in optB88-vdW and 0.16 (18%) in RPBE. On average rev-vdW-DF2 put the 7 from the gas 0.56 eV (77%) too low, the 5 splittings on the surface 0.29 eV (31%) too low and the 3 recombinations 0.28 eV (22%) too high. In rev-vdW-DF2, 29 differences between them of over 0.2 eV (0.87 on average) were 58% off, and 86% had the right sign. So rev-vdW-DF2 missed our pass mark (0.2 eV and 25%, with differences under 50% off and 85% right in sign). RPBE met it. Trends between faces are barely tested. No measured case had a halogen, a precursor or a large ligand, or was on Mo or a silicide. In all 26 whole reactions that were checked against tabulated enthalpies (of metal halides, carbonyls and RuO₄), all four methods put the way from the gaseous precursor to the film too far uphill, by a mean 1.6 to 1.9 eV a molecule (47% to 57% of the mean size). Their spread doesn't show this error, and how it's shared among the steps is unknown."], "members": [{"member": "Ru(0001)", "rev-vdW-DF2": 1.68, "r²SCAN+rVV10": 1.79, "optB88-vdW": 1.74, "RPBE": 1.65}, {"member": "Ru(10-11)", "rev-vdW-DF2": 1.54, "r²SCAN+rVV10": 1.69, "optB88-vdW": 1.6, "RPBE": 1.26}, {"member": "Ru(10-15)", "rev-vdW-DF2": 1.53, "r²SCAN+rVV10": 1.63, "optB88-vdW": 1.58, "RPBE": 1.46}], "agreement": {"margin": 0.05, "all methods but RPBE": {"on_each_member's_sign": {"agree": 3, "disagree": 0}, "on_each_pair's_order": {"agree": 2, "disagree": 0, "too_close_to_tell": 1}}, "all methods": {"on_each_member's_sign": {"agree": 3, "disagree": 0}, "on_each_pair's_order": {"agree": 2, "disagree": 1}}, "r²SCAN+rVV10 against rev-vdW-DF2": {"on_each_member's_sign": {"agree": 3, "disagree": 0}, "on_each_pair's_order": {"agree": 2, "disagree": 0, "too_close_to_tell": 1}, "mean_difference": 0.12, "mean_absolute_difference_as_percent_of_the_mean_size": 7.6, "mean_absolute_difference_in_changes_between_members_as_percent_of_their_mean_size": 33.3}, "optB88-vdW against rev-vdW-DF2": {"on_each_member's_sign": {"agree": 3, "disagree": 0}, "on_each_pair's_order": {"agree": 2, "disagree": 0, "too_close_to_tell": 1}, "mean_difference": 0.0567, "mean_absolute_difference_as_percent_of_the_mean_size": 3.6, "mean_absolute_difference_in_changes_between_members_as_percent_of_their_mean_size": 6.7}, "RPBE against rev-vdW-DF2": {"on_each_member's_sign": {"agree": 3, "disagree": 0}, "on_each_pair's_order": {"agree": 2, "disagree": 0, "too_close_to_tell": 1}, "mean_difference": -0.127, "mean_absolute_difference_as_percent_of_the_mean_size": 8.0, "mean_absolute_difference_in_changes_between_members_as_percent_of_their_mean_size": 166.7}}}]}